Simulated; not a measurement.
{"formula": "U2Rh2Sn", "space_group": "P4/mbm", "property": "Mössbauer parameters", "of": {"nucleus": "119Sn"}, "method": {"name": "r²SCAN", "program": "dft", "known_error": "In our tests its isomer shifts missed 27 measured ones by 0.12 mm/s on average, and its splittings were typically a quarter off, and too large for tin(II)."}, "notes": ["The parameters are for atoms at rest. Velocities are for the γ ray of 23.87 keV. The splitting has the sign of eQVzz, for the excited level's tabulated quadrupole moment Q of −132 mb (Stone, IAEA, INDC(NDS)-0833, 2021).", "The hyperfine field rests on the calculated magnetic order, leaves out its orbital and dipolar parts, and isn't given as a value. At Sb in Pd₂MnSb it was 15% too large (Phys. Rev. C 13, OSTI 7362589).", "The isomer shift is against CaSnO₃ or SnO₂, from the density at the nucleus by a straight line that is fitted to the measured shifts of 27 sites. How well it ranks similar crystals hasn't been tested.", "Spin–orbit coupling is left out, which can move the gradients at and beside U and Sn. In our tests it moved some heavy elements' by next to nothing, and Bi's in Bi₂Se₃ by over half.", "The gradients are those of the magnetic state, whose order, uneven filling of the orbitals or slight distortion can give a site a gradient or an asymmetry that the structure's symmetry forbids.", "The remaining notes are on the crystal's structure and ground state.", "A partly filled 5f shell has several states in r²SCAN, and a calculation can end in one that is up to 0.1 eV per atom above the lowest, with another gap and another ranking of the magnetic orders. In our tests, r²SCAN's volumes for metals with moments on uranium ran from 4% too small to 7% too large.", "DFT can miss strong correlation in the 5f bands of uranium, so the real states at the Fermi level may be quite different.", "r²SCAN can give a metal moments that are too large, or that the real one lacks, and can choose the wrong order."], "caution": "The crystal's structure or ground state is in some doubt; see the notes after the results.", "values": {"sites": {"Sn": {"isomer_shift_mm_per_s": 1.83, "quadrupole_splitting_mm_per_s": -0.54, "Vzz_1e21_V_per_m2": 6.54, "asymmetry": 0, "Vzz_axis": "along c", "contact_hyperfine_field_T": null}}}, "structure": {"cell": {"a": 7.573, "c": 3.675}, "sites": [["U", "4g", 0.1728, 0.6728, 0], ["Rh", "4h", 0.3647, 0.8647, 0.5], ["Sn", "2b", 0, 0, 0.5]], "relaxed_in": "r²SCAN", "starting_structure": "a calculated one from the Materials Project"}, "ground_state": {"method": "r²SCAN", "program": "dft", "energy_above_hull_meV_per_atom": 32, "magnetic_order": "antiferromagnetic", "kind_of_order_is_decided_in_this_method": false}, "notes_on_the_results": {"notes": ["At Sn the calculation gives a contact hyperfine field of zero.", "By Löwdin's projections, Sn's valence shell holds 1.28 s and 2.63 p electrons, of which the p orbital along the axis of Vzz holds 0.83 electrons, and the two across it 0.90 each on average. These counts move charge from anions to cations, so they compare only between sites with like neighbours, and to about 0.03 electron. In our tests an imbalance of under 0.2 electron followed the gradient poorly. In a few test crystals an s electron was worth about +3.6 mm/s of shift, and a p electron −0.4.", "The remaining notes are on the crystal's structure and ground state.", "The ground state's moments on uranium are the spins alone, without the orbital moments that spin–orbit coupling brings. The real moments on uranium, and their order, may be quite different, and in many such metals they vanish.", "The magnetic order is undecided, since the lowest states are too close to rank with confidence."]}, "run_times": {"this_property": ["r²SCAN single point with electric field gradients, 2 runs (20 atoms, spin-polarised): 1.9 min (256 k-points) and 2.8 min (500 k-points) on 16 vCPUs (AMD EPYC).", "r²SCAN single point (20 atoms, 256 k-points, spin-polarised): 1.8 min on 16 vCPUs (AMD EPYC).", "Together these used 1.7 vCPU-hours."]}}